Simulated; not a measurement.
{"material": "amorphous SiO₂/largely crystalline HfO₂ with an oxide layer of Bi, at 3.6×10¹⁴ cations/cm²", "family": "thinner and thicker dipole layers between amorphous silica and largely crystalline hafnia", "design": {"dopant": "Bi", "codopant": null, "share": 50, "cations": 4}, "added_cations_1e14_per_cm2": {"Bi": 3.63}, "method": "Learned potentials made this structure. NEP89 quenched the two films, and PET-MAD relaxed them, and then, with every mass set to 25 u, melted the middle of the stack at 5000 K, held it at 3200 K for 4.5 ps, cooled it to 1400 K in 9 ps and then to 100 K, and relaxed it. r²SCAN at 500 eV (PAW, Γ point, dipole correction) then relaxed it for up to 12 steps, towards 0.12 eV/Å. Atoms tagged 0 stayed where the potentials put them, and those tagged 2 moved as one body. The undoped stacks' and crystalline oxides' values were calculated beforehand in the DFT code, with the same PAW files. A threshold shift is the vacuum step of a blank, which is the same stack with a layer of HfO₂, less this stack's. The blank's layer has as many cations as this one. What HSE06 adds to the blank is taken from a blank with eight. No cell was tested for whether bonds still join the silica to the hafnia.", "check_against_measurements": "At this dose the method failed its check. With La, Al and Y, mean shifts from the blank were 0.165 V off, where predicting no shift gives 0.166, though the three came out in the measured order. From the stack with no layer, which wasn't the check's zero, they were 0.05 V off. The measured values were interpolated or scaled from other doses, and the other elements and quantities are unchecked at this one. No measured shift was compared for Bi.", "limits": "There is no silicon channel, gate metal or fixed charge, and the layer was put at the interface by hand. The potentials have no explicit long-range electrostatics. PET-MAD's energies favour large dipoles more than r²SCAN's do, so it probably exaggerates differences between layers. The slab's free faces can set its gap. The melt's height is fixed by an assumed volume for each oxide, which the added thickness mostly repeats.", "note": "This is one small glass. Its step scatters from glass to glass by 0.6 to 1.2 V, depending on the layer, so only the mean of many is a prediction. A state's shares are as the DFT code divides it among the atoms, and another division would give other shares.", "zero_of_the_shifts": "The blank only adds HfO₂ to HfO₂, which should shift nothing, yet its vacuum step lies 0.21 ± 0.05 V from that of the stack with no layer, for an unknown cause. So the zero of these shifts is unsure by about that much, and those from the blank were mostly more negative than the measured ones.", "threshold_shift_of_all_cells_V": {"mean": -0.483, "standard_error": 0.069, "cells": 128, "mean_from_the_stack_with_no_layer": -0.269}, "r2SCAN": {"vacuum_step_hafnia_less_silica_eV": -1.13, "slab_gap_eV": 3.068, "highest_filled_state_shares": {"O": 0.75, "Si": 0.0, "Hf": 0.06, "Bi": 0.18}, "lowest_empty_state_shares": {"O": 0.45, "Si": 0.02, "Hf": 0.09, "Bi": 0.45}, "threshold_shift_V": -0.141, "largest_force_left_eV_per_angstrom": 0.049, "dopants": {"Bi": {"effective_coordination_number": 4.33, "oxygen_bond_angstrom": 2.221, "share_of_its_oxygens_on_Si": 0.29, "share_of_its_oxygens_on_Hf": 0.82}}, "Si_O_Si_bridges": 42, "oxygens_on_one_Si": 12, "O_O_bonds": 0}, "structure_from_the_learned_potentials": {"cell_angstrom": [10.5, 10.5, 28.0], "elements": "O O Si Si O O O O O Si O O O Si Si Si O O Si O Si O O Si O Si O Si O O O O O O O Si Si O Si O Si Si Si O O O Si Si O Si O O O O Si O O Si O O O O O O Si O O O O O Si O Hf O O O O Hf Hf Hf O O O O O Hf O Hf O Hf O O O O Hf Hf O O Hf O O O Hf Hf Hf O O O O Hf O O Hf O O Hf Hf O O O O O O O O Hf O Hf O O O O Hf O O O Hf Hf O Hf O O Hf O O O O O Bi Bi O O Bi Bi", "tags": "0101110001010011111010110011101101100000001000010100000110111011010100112212122211112121211122221212111212221122211211221221111211121221222112121111111111", "positions_angstrom": [[4.548, 9.423, 6.246], [9.666, 3.56, 9.398], [1.286, 8.733, 8.855], [2.383, 1.973, 9.307], [3.072, 1.192, 13.2], [3.449, 1.404, 10.421], [8.358, 1.677, 8.416], [8.595, 7.397, 7.71], [8.01, 4.345, 7.522], [4.662, 5.486, 10.091], [7.079, 8.586, 5.757], [10.18, 1.19, 10.765], [4.397, 6.359, 8.633], [4.321, 5.8, 7.137], [5.603, 2.713, 15.892], [4.072, 2.465, 13.125], [9.303, 9.148, 9.975], [8.266, 5.592, 12.474], [7.463, 6.49, 11.394], [0.946, 1.65, 8.398], [9.348, 7.67, 9.175], [2.76, 8.645, 8.168], [6.072, 1.431, 9.724], [4.519, 6.616, 15.075], [8.089, 6.135, 5.53], [7.242, 4.876, 6.177], [3.069, 3.685, 12.741], [4.874, 2.276, 10.409], [4.072, 6.724, 18.783], [6.336, 0.711, 5.274], [6.103, 5.899, 10.714], [3.459, 5.797, 11.177], [6.229, 2.314, 7.314], [7.272, 5.572, 17.066], [0.952, 0.142, 15.168], [0.662, 1.818, 6.788], [0.393, 9.435, 6.181], [3.767, 2.085, 8.248], [6.037, 2.273, 5.716], [2.039, 2.406, 6.212], [8.977, 3.139, 7.985], [6.831, 1.205, 8.314], [10.343, 10.059, 10.91], [0.237, 0.528, 5.882], [6.647, 10.227, 7.693], [4.456, 2.57, 5.575], [3.451, 2.866, 6.831], [6.744, 8.3, 13.73], [1.895, 8.942, 5.739], [2.884, 5.302, 12.647], [9.952, 2.892, 6.703], [6.951, 3.549, 5.205], [3.434, 4.455, 7.113], [9.718, 8.455, 5.587], [8.378, 7.651, 6.122], [4.721, 3.849, 9.896], [1.585, 3.047, 10.243], [3.227, 8.516, 6.594], [10.322, 9.714, 12.488], [6.029, 7.111, 14.663], [4.796, 2.551, 14.544], [3.613, 6.975, 6.266], [10.212, 3.527, 12.008], [5.806, 9.606, 13.803], [6.135, 9.835, 6.196], [8.532, 6.73, 10.193], [0.512, 7.299, 9.032], [6.967, 7.832, 12.191], [0.296, 9.447, 7.794], [5.799, 5.492, 6.571], [10.484, 2.812, 10.594], [1.306, 9.63, 10.216], [1.483, 0.12, 21.266], [5.318, 8.874, 20.786], [1.718, 5.344, 17.277], [0.114, 0.124, 22.738], [3.229, 9.116, 18.051], [9.32, 1.869, 22.366], [1.482, 7.12, 21.264], [9.32, 8.868, 22.368], [5.224, 2.348, 11.997], [1.176, 8.65, 16.919], [6.476, 0.318, 19.05], [8.184, 8.403, 14.497], [5.363, 7.123, 22.745], [7.791, 0.125, 17.346], [8.174, 0.119, 22.794], [0.227, 5.435, 18.69], [2.595, 1.87, 20.982], [2.71, 7.222, 17.402], [6.287, 3.631, 19.119], [6.833, 8.829, 16.899], [0.115, 7.123, 22.739], [8.174, 3.62, 22.793], [4.067, 8.868, 22.37], [6.731, 7.12, 21.271], [2.222, 3.155, 15.351], [0.067, 5.376, 20.781], [2.206, 0.059, 17.071], [7.843, 1.87, 20.982], [6.679, 7.004, 19.18], [4.66, 3.43, 17.085], [8.607, 4.017, 16.278], [1.482, 3.62, 21.265], [8.137, 7.307, 16.449], [8.174, 7.119, 22.795], [5.363, 0.122, 22.743], [7.843, 5.371, 20.981], [3.657, 0.111, 15.745], [5.261, 1.942, 18.649], [7.845, 8.869, 20.982], [5.363, 3.622, 22.745], [4.067, 5.369, 22.371], [9.46, 3.971, 18.15], [3.43, 7.788, 15.453], [4.068, 1.869, 22.371], [9.919, 4.992, 13.378], [9.274, 9.244, 16.691], [0.068, 8.874, 20.782], [5.317, 5.375, 20.787], [9.462, 6.989, 18.032], [0.114, 3.621, 22.737], [2.922, 3.621, 22.793], [1.276, 7.224, 19.131], [3.372, 1.58, 18.176], [10.204, 1.883, 18.609], [1.02, 1.868, 17.154], [6.732, 0.119, 21.271], [9.825, 3.5, 14.725], [8.763, 1.88, 17.03], [9.21, 5.886, 15.288], [2.922, 0.12, 22.793], [5.687, 5.483, 18.379], [0.067, 1.875, 20.78], [2.596, 8.87, 20.978], [9.108, 0.066, 18.864], [9.319, 5.37, 22.367], [6.731, 3.62, 21.271], [5.316, 1.875, 20.787], [2.458, 3.329, 17.252], [1.099, 0.076, 19.009], [2.922, 7.12, 22.792], [10.404, 8.869, 18.524], [2.595, 5.37, 20.98], [6.061, 1.385, 16.772], [1.327, 5.668, 12.989], [1.3, 3.574, 19.126], [6.921, 3.491, 15.487], [3.683, 9.682, 13.944], [1.044, 2.018, 14.049], [3.919, 5.874, 13.772], [4.549, 5.916, 16.526], [5.277, 8.737, 18.578], [10.431, 8.898, 14.544]]}, "structure_after_r2SCAN": {"cell_angstrom": [10.5, 10.5, 28.0], "elements": "O O Si Si O O O O O Si O O O Si Si Si O O Si O Si O O Si O Si O Si O O O O O O O Si Si O Si O Si Si Si O O O Si Si O Si O O O O Si O O Si O O O O O O Si O O O O O Si O Hf O O O O Hf Hf Hf O O O O O Hf O Hf O Hf O O O O Hf Hf O O Hf O O O Hf Hf Hf O O O O Hf O O Hf O O Hf Hf O O O O O O O O Hf O Hf O O O O Hf O O O Hf Hf O Hf O O Hf O O O O O Bi Bi O O Bi Bi", "tags": "0101110001010011111010110011101101100000001000010100000110111011010100112212122211112121211122221212111212221122211211221221111211121221222112121111111111", "positions_angstrom": [[4.548, 9.423, 6.246], [9.676, 3.579, 9.371], [1.286, 8.733, 8.855], [2.383, 1.967, 9.288], [3.056, 1.159, 13.07], [3.439, 1.374, 10.389], [8.358, 1.677, 8.416], [8.595, 7.397, 7.71], [8.01, 4.345, 7.522], [4.668, 5.463, 10.046], [7.079, 8.586, 5.757], [10.19, 1.198, 10.717], [4.397, 6.359, 8.633], [4.321, 5.8, 7.137], [5.659, 2.724, 15.669], [4.014, 2.461, 13.0], [9.299, 9.133, 9.961], [8.259, 5.56, 12.425], [7.476, 6.439, 11.32], [0.946, 1.65, 8.398], [9.356, 7.657, 9.167], [2.76, 8.645, 8.168], [6.063, 1.406, 9.709], [4.528, 6.598, 14.842], [8.089, 6.135, 5.53], [7.242, 4.876, 6.177], [3.001, 3.645, 12.552], [4.859, 2.267, 10.354], [4.125, 6.687, 18.572], [6.336, 0.711, 5.274], [6.12, 5.826, 10.664], [3.44, 5.808, 11.075], [6.229, 2.314, 7.314], [7.298, 5.502, 16.819], [1.092, 0.052, 14.982], [0.662, 1.818, 6.788], [0.393, 9.435, 6.181], [3.767, 2.085, 8.248], [6.037, 2.273, 5.716], [2.039, 2.406, 6.212], [8.977, 3.139, 7.985], [6.831, 1.205, 8.314], [10.333, 10.066, 10.881], [0.237, 0.528, 5.882], [6.647, 10.227, 7.693], [4.456, 2.57, 5.575], [3.451, 2.866, 6.831], [6.824, 8.303, 13.557], [1.895, 8.942, 5.739], [2.866, 5.265, 12.517], [9.952, 2.892, 6.703], [6.951, 3.549, 5.205], [3.434, 4.455, 7.113], [9.718, 8.455, 5.587], [8.378, 7.651, 6.122], [4.708, 3.832, 9.835], [1.604, 3.067, 10.193], [3.227, 8.516, 6.594], [10.316, 9.752, 12.456], [6.006, 7.143, 14.432], [4.733, 2.567, 14.413], [3.613, 6.975, 6.266], [10.248, 3.532, 11.941], [5.979, 9.672, 13.643], [6.135, 9.835, 6.196], [8.567, 6.663, 10.143], [0.512, 7.299, 9.032], [6.997, 7.833, 12.016], [0.296, 9.447, 7.794], [5.799, 5.492, 6.571], [10.507, 2.811, 10.536], [1.302, 9.636, 10.204], [1.553, 0.072, 20.983], [5.388, 8.826, 20.503], [1.763, 5.31, 16.997], [0.185, 0.075, 22.455], [3.284, 9.059, 17.828], [9.39, 1.821, 22.083], [1.552, 7.072, 20.981], [9.39, 8.82, 22.085], [5.217, 2.349, 11.931], [1.242, 8.589, 16.679], [6.544, 0.278, 18.769], [8.264, 8.26, 14.311], [5.433, 7.074, 22.462], [7.85, 0.102, 17.079], [8.245, 0.071, 22.511], [0.286, 5.397, 18.416], [2.665, 1.822, 20.699], [2.774, 7.167, 17.163], [6.374, 3.579, 18.856], [6.909, 8.81, 16.648], [0.186, 7.074, 22.456], [8.245, 3.572, 22.51], [4.137, 8.82, 22.086], [6.802, 7.072, 20.988], [2.202, 3.122, 15.087], [0.138, 5.327, 20.498], [2.314, 0.019, 16.829], [7.913, 1.822, 20.699], [6.744, 6.965, 18.883], [4.737, 3.46, 16.878], [8.632, 3.946, 16.08], [1.553, 3.572, 20.982], [8.179, 7.243, 16.262], [8.244, 7.071, 22.512], [5.433, 0.073, 22.46], [7.914, 5.323, 20.698], [3.81, 0.046, 15.55], [5.324, 1.903, 18.393], [7.916, 8.821, 20.699], [5.434, 3.573, 22.462], [4.137, 5.321, 22.088], [9.514, 3.92, 17.94], [3.399, 7.746, 15.162], [4.138, 1.82, 22.088], [9.953, 4.996, 13.28], [9.363, 9.221, 16.424], [0.138, 8.826, 20.499], [5.387, 5.326, 20.504], [9.512, 6.971, 17.83], [0.185, 3.573, 22.454], [2.992, 3.572, 22.51], [1.348, 7.167, 18.863], [3.443, 1.562, 17.885], [10.278, 1.843, 18.343], [1.085, 1.822, 16.897], [6.802, 0.071, 20.988], [9.87, 3.453, 14.568], [8.827, 1.854, 16.767], [9.314, 5.84, 15.169], [2.993, 0.071, 22.51], [5.716, 5.423, 18.136], [0.138, 1.826, 20.497], [2.666, 8.822, 20.695], [9.176, 0.028, 18.592], [9.389, 5.321, 22.084], [6.801, 3.572, 20.988], [5.386, 1.827, 20.504], [2.51, 3.311, 16.964], [1.177, 0.032, 18.74], [2.992, 7.071, 22.509], [10.471, 8.836, 18.275], [2.665, 5.322, 20.697], [6.137, 1.394, 16.523], [1.343, 5.706, 12.887], [1.381, 3.543, 18.846], [6.97, 3.463, 15.19], [3.844, 9.676, 13.726], [0.994, 1.916, 13.845], [3.966, 5.738, 13.614], [4.584, 5.939, 16.308], [5.342, 8.676, 18.304], [10.545, 8.795, 14.451]]}, "run_times": ["melt and quench of 2 cells with the learned potential PET-MAD, 64 runs (154 atoms): 1,754 to 5,091 s each on 4 vCPUs (AMD EPYC, Intel Xeon).", "r²SCAN relaxation, 128 runs (154 atoms): 95 to 1,143 s each on 16 vCPUs (AMD EPYC, Intel Xeon).", "HSE06 single point, 4 runs (154 atoms): 344 to 1,081 s each on 16 vCPUs (AMD EPYC, Intel Xeon)."]}